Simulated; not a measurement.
{"property": "capture of carriers at a defect's level", "host": "β-Si₃N₄", "formula": "Si3N4", "space_group": "P6_3/m", "defect": "Ge on a site of Si next to O on a site of N", "symbol": "Ge_Si–O_N", "level": "(+1/0)", "lies_on": "site 1 of N's 2 kinds (3 Si at a mean 1.73 Å in the crystal)", "series": ["Capture at the levels of Ge_Si–O_N in β-Si₃N₄", "Capture at the (+1/0) level of Ge_Si in β-Si₃N₄, alone and with a neighbouring defect", "Capture at the (+1/0) level of O_N in β-Si₃N₄, alone and with a neighbouring defect"], "method": "Every value is calculated by DFT, and not measured, in our plane-wave PAW DFT code. Each is under its method's name: the screened hybrid HSE06; DD-r²SCAN, which is r²SCAN with a share of 1/ε∞ = 0.248 of unscreened exact exchange; the middle-range hybrid HISS; or plain r²SCAN, whose gap is too narrow. The cell has 168 sites, on r²SCAN's lattice, with one mean-value k-point and smooth cutoffs centred on 510 eV (HSE06 and HISS) and 540 eV (DD-r²SCAN and r²SCAN). Each charge's start came from a search of many sites, shapes and spins in r²SCAN and HSE06, on an earlier build. HSE06 relaxed those starts. To find two states that a downhill path joins, one charge's structure is then given the other charge and relaxed. Each method relaxed both states at those spins, and followed each along the line through the minima, with closed shells kept unpolarised. Lower electronic states were searched for at both minima's structures, and not at the other points. The points take a looser SCF tolerance than the default, which moved a test's energy by under 0.2 meV. Where the carrier leaves its orbital on the defect, the difference of the two curves is extended as a straight line. Levels have Kumagai and Oba's correction (Phys. Rev. B 89, 195205), and count from that method's own band edges. The ions beyond the cell are added, as a second vibration that a point charge displaces, to the relaxation energies, Huang–Rhys factors, light, barriers and cross-sections. Cross-sections follow Alkauskas, Yan and Van de Walle (Phys. Rev. B 90, 075202), on each method's anharmonic curves. All take HSE06's electron–phonon coupling with the bands within 26 meV of the edge, uncorrected for the cell's charge, and a point charge's Sommerfeld factor at HSE06's harmonic mean mass. That analysis is by our own code. There is no spin–orbit coupling, dispersion term, vibrational entropy or narrowing of the gap by vibrations.", "lab_check": {"result": "This kind missed most of the marks that were set before it was compared with measurements. Only its levels passed. The figures are HSE06's, mostly for Si, Ge and GaN, and no gate oxide or silicon nitride was checked.", "levels": "Passed in HSE06 and DD-r²SCAN, and missed in the other two. 55 of 57 were found, and missed by 0.13 eV on average (10% of the gap), and by up to 0.67. DD-r²SCAN's missed by 0.13, HISS's by 0.18 and r²SCAN's by 0.28. Differences within a host missed by 0.14 eV, which is 90% of their mean size, though those over 0.2 eV had the right sign in 93% of pairs. The only three in oxides (Ga₂O₃ and ZnO) were all about 0.4 eV too shallow (34 to 71% of their depth). HSE06's gaps of GaN and AlN are 8% too narrow, and the other hybrids' 5 to 16% too wide. Oxides' gaps may be further off.", "relaxation_energies": "Missed. 20 were too large by 0.17 eV on average (53% of the measured mean), as an offset and not a factor, and the other hybrids' were larger still. In GaN about 0.07 eV of that comes from how the measured ones are defined. Changes within a host were good to 28%, and those over 0.1 eV had the right sign in 96% of pairs. Ten phonon energies were 37% too low, largely as they leave out the ions beyond the cell.", "light": "Missed. All 16 energies were too low, by 0.45 eV on average (17%; DD-r²SCAN's missed by 12% and HISS's by 11%) and by up to 1.3 in ZnO, though changes over 0.2 eV within a host all had the right sign. Ten widths in GaN were within 11% on average, but their order was unreliable.", "cross_sections": "Missed badly. 30 of 44 got a value. The 16 that release under three times their relaxation energy were off by a median factor of 10, and by up to 10⁵. The other 14 were off by a median factor of about 6,000, and by up to 10¹⁰ or more, nearly all too low, as were all 7 at attractive centres.", "barriers": "Missed. The cross-sections' own had a value for only 11, which missed by 0.02 eV on average, or as much as their size. Of the 16 classical barriers on the curves, 8 were under 0.1 eV, and the rest were 0.12 to 2.3 eV. So a high barrier or a small cross-section here doesn't show that the real capture is slow."}, "known_error": "A random sample, of 69 levels of 25 defects, was repeated in HSE06 in a cell about twice as large, at one k-point. In gaps over 2 eV the levels moved by 0.3% of the gap on average, the relaxation energies by 1.5% of their mean and the barriers by 5% of theirs. In narrower gaps those were 1.3%, 7% and 27%, the last mostly in a few cases. Cross-sections typically moved under twofold, but at worst by over 10⁵ (in Ge). By the later, fuller set of those repeats, about one in nine distances between the minima, and one in seven Huang–Rhys factors, moved by 10% or more. Searching 26 crossings in all coordinates changed their barriers by about 20% of their mean, and lowered 5 by over 0.1 eV. In a small cell, VASP's HSE06 repeated 172 sums of the two relaxation energies to 0.3% of their mean in the wider gaps, and to 0.5% in the narrower. In one more it ended in another electronic state, and was 55% higher. A barrier that rests on an extended curve is rough. Searching 61 defects again, with three times the random moves, found a lower state at 7 of their 183 stable charges (4%).", "definitions": "Q is the mass-weighted distance along the straight line from the higher charge's minimum (x = 0) to the lower's (x = 1). A charge's relaxation energy is its energy at the other's structure above its own minimum. Its phonon energy is from the cell's curvature along Q about that minimum, and its Huang–Rhys factor counts the phonons in its relaxation. A barrier on the curves is the least classical energy at which the two states meet, with the carrier at its band's edge. Tunnelling or a crossing off the line can make a real activation energy far lower, and a repulsive centre's field adds to it. Marcus's is (released − λ)²/4λ, for the mean relaxation energy λ, where the two are within twofold. A capture is inverted if it releases more than the final charge's relaxation energy. Light's energies are vertical ones, between the level and that band's edge. They're given where they lie in the gap and both charges keep the carrier on the defect, and don't show that it glows. A width is at half height, for a Gaussian. It takes one vibration along the line for all those in the cell, and so is narrower than they would give wherever soft and stiff ones both take part. A cross-section is for direct capture by many phonons alone, into one final structure, and is the coefficient over √(3kT/m), with the density-of-states mass. It leaves out capture through excited or hydrogen-like states, other vibrations, Auger capture and light, so a real one can be far larger. The carrier is taken to be in its band, though many oxides trap holes by themselves. A host's atom between the sites, with an empty site beside it, has sometimes just swung aside by about 1 Å, with its bonds whole. A small v is a vacancy.", "notes_with_values_in_HSE06_unless_they_name_another_method": ["Some of these results are doubtful; see the notes after them."], "band_gap_eV": {"HSE06": 5.77, "DD-r²SCAN": 6.95, "HISS": 6.62, "r²SCAN": 4.99}, "level_above_valence_band_eV": {"HSE06": 3.29, "DD-r²SCAN": 3.79, "HISS": 3.89, "r²SCAN": 2.54}, "distance_between_the_minima_u½Å": {"HSE06": 10.07, "DD-r²SCAN": 9.91, "HISS": 9.77, "r²SCAN": 10.13}, "longest_move_of_an_atom_Å": {"HSE06": 1.15, "DD-r²SCAN": 1.13, "HISS": 1.12, "r²SCAN": 1.16}, "part_of_each_relaxation_energy_from_ions_beyond_the_cell_eV": 0.21, "states": [{"charge": 1, "net_spin_μB": 0, "structure_in_HSE06": "One O lies on a 3-fold site of N, with 2 Si at 1.76 to 1.77 Å and 1 Ge at 1.93 Å. One Ge lies on a 4-fold site of Si, with 3 N at 1.79 Å and 1 O at 1.93 Å. Those two atoms are 1.93 Å apart.", "relaxation_energy_eV": {"HSE06": 2.46, "DD-r²SCAN": 2.54, "HISS": 2.64, "r²SCAN": 2.32}, "phonon_energy_meV": {"HSE06": 33, "DD-r²SCAN": 34, "HISS": 34, "r²SCAN": 32}, "Huang_Rhys_factor": {"HSE06": 70.0, "DD-r²SCAN": 71.0, "HISS": 74.0, "r²SCAN": 67.0}}, {"charge": 0, "net_spin_μB": 1, "structure_in_HSE06": "One O lies on a 3-fold site of N, with 2 Si at 1.64 Å. One Ge lies between the sites, with 3 N at 1.84 to 1.86 Å. A 4-fold site of Si is empty, 1.94 Å from the O and 1.28 Å from the Ge. Those two atoms are 3.21 Å apart.", "relaxation_energy_eV": {"HSE06": 2.17, "DD-r²SCAN": 2.42, "HISS": 2.41, "r²SCAN": 2.17}, "phonon_energy_meV": {"HSE06": 24, "DD-r²SCAN": 25, "HISS": 25, "r²SCAN": 24}, "Huang_Rhys_factor": {"HSE06": 83.0, "DD-r²SCAN": 92.0, "HISS": 91.0, "r²SCAN": 84.0}}], "electron_capture": {"reaction": "Ge_Si–O_N(+1) + e⁻ → Ge_Si–O_N(0)", "centre": "attractive", "energy_released_eV": {"HSE06": 2.48, "DD-r²SCAN": 3.16, "HISS": 2.73, "r²SCAN": 2.45}, "barrier_rests_on_an_extended_curve_in": "HSE06, DD-r²SCAN, HISS and r²SCAN", "barrier_on_the_curves_eV": {"DD-r²SCAN": 0.05}, "Marcus's_barrier_eV": {"HSE06": 0.0, "DD-r²SCAN": 0.05, "HISS": 0.0, "r²SCAN": 0.0}, "emitted_light_eV": {"HSE06": 0.31, "DD-r²SCAN": 0.74, "HISS": 0.32, "r²SCAN": 0.29}, "absorbed_light_that_frees_the_carrier_eV": {"HSE06": 4.95, "DD-r²SCAN": 5.7, "HISS": 5.37, "r²SCAN": 4.78}, "doubts_on_the_cross_section": "An attractive centre often captures much faster through its hydrogen-like states. A value over 6.0e-14 cm² passes what s-wave scattering allows at 300 K, so it only shows that the capture is very fast.", "direct_multiphonon_cross_section_at_300_K_cm²": {"HSE06": 2.3e-15, "DD-r²SCAN": 3.3e-13, "HISS": 1.4e-14, "r²SCAN": 1.5e-15}, "its_range_among_the_hybrids_in_decades": 2.2, "in_HSE06": {"coupling_eV_per_u½Å": 0.025, "coupling_taken_at": "Ge_Si–O_N(0)", "Sommerfeld_factor_at_300_K": 14.0, "coefficient_at_300_K_cm³_per_s": 3.1e-08, "cross_section_cm²": {"150 K": 6e-17, "450 K": 8.8e-15}, "its_activation_energy_near_300_K_eV": 0.1}}, "hole_capture": {"reaction": "Ge_Si–O_N(0) + h⁺ → Ge_Si–O_N(+1)", "centre": "neutral", "energy_released_eV": {"HSE06": 3.29, "DD-r²SCAN": 3.79, "HISS": 3.89, "r²SCAN": 2.54}, "barrier_on_the_curves_eV": {"r²SCAN": 0.02}, "Marcus's_barrier_eV": {"HSE06": 0.1, "DD-r²SCAN": 0.17, "HISS": 0.19, "r²SCAN": 0.01}, "emitted_light_eV": {"HSE06": 0.82, "DD-r²SCAN": 1.25, "HISS": 1.25, "r²SCAN": 0.21}, "its_width_at_0_K_eV": {"HSE06": 0.48, "DD-r²SCAN": 0.49, "HISS": 0.5}, "absorbed_light_that_frees_the_carrier_eV": {"HSE06": 5.45, "DD-r²SCAN": 6.21, "HISS": 6.3, "r²SCAN": 4.7}, "doubts_on_the_cross_section": "In HSE06 the curves cross close to the minimum at which the coupling was taken, where a coupling that is linear in the move vanishes, so the cross-section may be off tenfold or more, mostly by being too small.", "direct_multiphonon_cross_section_at_300_K_cm²": {"HSE06": 9e-19, "DD-r²SCAN": 1.1e-20, "HISS": 1.5e-20}, "its_range_among_the_hybrids_in_decades": 1.9, "in_HSE06": {"coupling_eV_per_u½Å": 0.0092, "coupling_taken_at": "Ge_Si–O_N(0)", "Sommerfeld_factor_at_300_K": 1.0, "coefficient_at_300_K_cm³_per_s": 1e-11, "cross_section_cm²": {"150 K": 3.9e-19, "450 K": 1.9e-18}, "its_activation_energy_near_300_K_eV": 0.04}}, "agreement_between_methods": {"the_level_lies": {"in the gap's upper half": "HSE06, DD-r²SCAN, HISS and r²SCAN"}, "the_lower_barrier_on_the_curves_is": {"the electron's": "HSE06, DD-r²SCAN and HISS", "the hole's": "r²SCAN"}, "the_electron's_capture_is": {"inverted": "HSE06, DD-r²SCAN, HISS and r²SCAN"}, "the_hole's_capture_is": {"inverted": "HSE06, DD-r²SCAN, HISS and r²SCAN"}, "range_of_λ_among_the_hybrids_as_percent_of_its_mean": 8}, "atoms_in_HSE06": {"orbital_that_takes_the_carrier": "By Löwdin's projections at x = 0.5 and one k-point, which can make like atoms differ, it has 59% on Ge1 (mostly p), 9% on N3 (mostly p), 7% on N1 (mostly p) and 7% on N2 (mostly p), and 2% on the half of the atoms that is furthest from the defect.", "bonds_and_near_distances_that_change_most_Å_from_+1_to_0": ["O1–Ge1 1.929 → 3.210", "Si2–O1 1.766 → 1.638", "Si1–O1 1.762 → 1.640", "N2–Ge1 1.787 → 1.858", "N1–Ge1 1.787 → 1.858", "N3–Ge1 1.788 → 1.836"], "columns": "atom | place at x = 0, in Å from the defect's middle | move to x = 1, in Å | moments at x = 0 and 1, in μB | Bader charges likewise", "nearest_atoms": ["O1 | -0.76 0.59 0.00 | -0.11 0.09 0.00 | 0.00 0.00 | -1.61 -1.69", "Ge1 | 0.76 -0.59 0.00 | 1.02 -0.54 0.00 | 0.00 0.48 | 2.29 1.63", "Si1 | -2.36 -0.16 0.00 | 0.05 0.04 0.00 | 0.00 0.00 | 3.21 3.22", "Si2 | -0.49 2.33 0.00 | -0.04 -0.06 0.00 | 0.00 0.00 | 3.21 3.23", "N1 | 0.70 -1.50 1.53 | 0.09 -0.04 -0.02 | 0.00 0.07 | -2.12 -2.15", "N2 | 0.70 -1.50 -1.53 | 0.09 -0.04 0.02 | 0.00 0.07 | -2.12 -2.15", "N3 | 2.12 0.58 0.00 | 0.00 0.10 0.00 | 0.00 0.12 | -2.14 -2.13", "N4 | 1.73 -3.62 0.00 | -0.06 -0.06 0.00 | 0.00 0.06 | -2.39 -2.37"]}, "curves_in_HSE06": {"columns": "x | Q in u½Å | the cell's energy in eV above its own minimum, of Ge_Si–O_N(+1) | of Ge_Si–O_N(0). Brackets mark a point that the curve leaves out, as one charge's electrons are changing their state there or before it, and a dash one that wasn't obtained.", "points": ["-0.33 | -3.33 | 2.673 | (4.688)", "-0.27 | -2.68 | 1.459 | (3.513)", "-0.19 | -1.94 | 0.639 | (2.702)", "-0.13 | -1.34 | 0.265 | (2.311)", "0.00 | 0.00 | 0.000 | (1.962)", "0.10 | 1.01 | 0.088 | (1.990)", "0.20 | 2.01 | 0.285 | (2.164)", "0.30 | 3.02 | 0.517 | 2.077", "0.40 | 4.03 | 0.748 | 1.732", "0.50 | 5.03 | 0.961 | 1.344", "0.60 | 6.04 | 1.163 | 0.945", "0.70 | 7.05 | 1.370 | 0.575", "0.80 | 8.05 | 1.606 | 0.271", "0.90 | 9.06 | 1.896 | 0.071", "1.00 | 10.07 | 2.258 | 0.000", "1.14 | 11.49 | 2.917 | 0.149", "1.28 | 12.93 | 3.745 | 0.594", "1.44 | 14.49 | 4.800 | 1.375", "1.62 | 16.28 | (6.127) | 2.552"]}, "host_crystal": {"primitive_cell_Å": ["0.0000 0.0000 -2.9061", "3.8027 -6.5865 0.0000", "-7.6055 0.0000 0.0000"], "supercell_matrix": [[0, 2, 1], [0, 1, -1], [-4, -1, 0]], "nearest_image_Å": 13.2, "means_over_directions_in_r²SCAN": {"optical_permittivity": 4.02, "static_permittivity": 7.75, "mean_longitudinal_optical_phonon_meV": 130}, "masses_of_one_band_and_valley_in_HSE06": {"electron": {"density_of_states": 0.71, "harmonic_mean": 0.47}, "hole": {"density_of_states": 1.0, "harmonic_mean": 0.96}}}, "notes_on_the_results": {"notes_with_values_in_HSE06_unless_they_name_another_method": ["In Ge_Si–O_N(0), Ge has left its site.", "Ge_Si–O_N(0) is never the lowest charge (a negative U), by at least 0.31 eV: +1 and -1 are equal at 2.97 eV from the valence band's edge.", "In HSE06, DD-r²SCAN, HISS and r²SCAN the carrier changes its orbital on the defect between the minima. The curves keep to one orbital, so barriers beyond that change are less sure.", "In HSE06, DD-r²SCAN, HISS and r²SCAN an atom moves by over 0.6 Å, so one straight vibration describes the change only roughly."]}, "run_times": ["HSE06 relaxation and search for lower electronic states in our DFT code, 3 runs (168 atoms): 20 to 27 s each on one H100.", "HSE06 in our DFT code: both charges' relaxations, the points of both curves, and the searches for lower electronic states (168 atoms): 225 s on one H100.", "HSE06 relaxation of the perfect supercell, and band edges in the primitive cell, in our DFT code (168 atoms): 12 s on one H200.", "HSE06 electron–phonon couplings with the band edges in our DFT code (168 atoms): 107 s on one H100.", "DD-r²SCAN in our DFT code: both charges' relaxations, the points of both curves, and the searches for lower electronic states (168 atoms): 241 s on one H100.", "DD-r²SCAN relaxation of the perfect supercell, and band edges in the primitive cell, in our DFT code (168 atoms): 16 s on one H200.", "HISS in our DFT code: both charges' relaxations, the points of both curves, and the searches for lower electronic states (168 atoms): 244 s on one H100.", "HISS relaxation of the perfect supercell, and band edges in the primitive cell, in our DFT code (168 atoms): 27 s on one H200.", "r²SCAN in our DFT code: both charges' relaxations, the points of both curves, and the searches for lower electronic states (168 atoms): 777 s on 32 vCPUs (AMD EPYC 9755).", "r²SCAN relaxation of the perfect supercell, and band edges in the primitive cell, in our DFT code (168 atoms): 9 s on 32 vCPUs (AMD EPYC)."]}